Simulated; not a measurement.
{"formula": "PdRhTiSe4", "space_group": "Cm", "property": "Bader charges", "method": {"name": "r²SCAN, with Bader's analysis of the density", "program": "our DFT code", "known_error": "In our tests on over 100 crystals, our DFT code's and VASP's mean charges of an element differed by 0.01 e in the median, and by about 0.3 e at most, in perchlorates, where our DFT code's match a calculation with all the electrons."}, "notes": ["Sites are numbered by element in the order of the structure's list, and are given only where an element's atoms differ by 0.05 e or more.", "A Bader charge is not an oxidation state: in a salt it's usually smaller, and in an alloy it also counts how the atoms share the space.", "Our own script averages the atoms' charges, and gives any maximum of the density on a bond between two like atoms of a non-metal or metalloid to those atoms.", "Electrons between the atoms, as in an electride, count as an atom's unless the density has a maximum there."], "values": {"mean_charges_e": {"Pd": 0.21, "Rh": 0.24, "Ti": 1.63, "Se": -0.52}, "charges_of_unlike_sites_e": {"Se1": -0.65, "Se2": -0.6, "Se3": -0.39, "Se4": -0.44}, "mean_basin_volumes_Å3": {"Pd": 17.1, "Rh": 15.4, "Ti": 9.7, "Se": 23.3}}, "structure": {"cell": {"a": 13.457, "b": 3.64, "c": 6.16, "beta": 115.98}, "sites": [["Pd", "2a", 0, 0, 0], ["Rh", "2a", 0.2617, 0, 0.3017], ["Ti", "2a", 0.7513, 0, 0.696], ["Se", "2a", 0.1187, 0, 0.4617], ["Se", "2a", 0.3574, 0, 0.0249], ["Se", "2a", 0.6499, 0, 0.0024], ["Se", "2a", 0.8913, 0, 0.5456]], "relaxed_in": "r²SCAN", "starting_structure": "a calculated one from the Open Quantum Materials Database"}, "ground_state": {"method": "r²SCAN", "program": "our DFT code", "energy_above_hull_meV_per_atom": 10, "magnetic_order": "none"}, "run_times": {"this_property": ["Our DFT code, r²SCAN single point with Bader charges (7 atoms, 648 k-points): 47 s on 4 vCPUs (AMD EPYC)."]}}